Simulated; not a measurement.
{"property": "binding of a point defect to a dislocation", "host": "AlN", "host_structure": "wurtzite", "dislocation": "threading mixed (a+c) dislocation", "burgers_vector": "1/3⟨11-23⟩, 5.87 Å long", "line": "[0001]", "glide_plane": "{1-100}", "form": "a bonding that the learned potential proposed, split or spread over 8 Å", "defect": "B in place of Al", "series": ["Substitutes for Al, and its vacancy, at the threading mixed (a+c) dislocation in AlN, by defect", "B in place of Al at the dislocations of AlN, by dislocation"], "definition": "The defect's energy in the perfect crystal less that at its best place found at the core, each over the same cell without it, so that a positive value means attraction. The defect is defined by the atoms added and removed, and may take any shape. The main value has the Fermi level at the middle of each method's own gap, and on each side the charge that HSE06 makes stable there, among those found. The cores' own bands keep their filling.", "cell": "A periodic cell of 672 atoms, 10.0 Å long along the line, has two straight dislocations of opposite sign. Each lies 17 Å from the nearest other, and the cell was strained to cancel its mean stress, except along the line. One dislocation takes the defect.", "method": "Plane-wave PAW DFT in our DFT code, at 0 K, with no vibrations or spin–orbit coupling. Every run has a cutoff of 330 eV (the middle of its fade, and below the program's default for many elements) and Gaussian smearing of 0.01 eV. r²SCAN relaxed the structures, at its own lattice. The values in HSE06 and a dielectric-dependent r²SCAN hybrid (23.6% exact exchange, which is 1/ε∞ in r²SCAN) are single points on those. Each supercell's energy follows our DFT code's search for lower electronic states, magnetic ones included. The reference is a perfect supercell of 672 atoms with the same length along the line. Forces are under 0.02 eV/Å, at the k-point (¼, ¼, ¼). Charged cells have Kumagai and Oba's correction, with r²SCAN's static permittivity (a mean of 8.2), and the two cells are aligned by the potential at the atoms farthest from the cores. A charge counts only where our own test finds its carriers bound to the defect, and not spread through the cell or along a core. A carrier that only a hybrid's own relaxation would trap is missed.", "search": "At the core the learned potential PET-MAD made 65 relaxations, from unlike sites and from random leaps. At each charge of the main search another learned potential relaxed 45 starts. DFT relaxed 8 structures: the lowest of those and some sites picked for their strain or bonding, and at other charges its own lowest. The perfect crystal was searched likewise, with 14 in DFT.", "known_errors": "This kind of calculation missed its small check against measurements. In Si, r²SCAN binds neutral O 44% and neutral B 90% more strongly than measured, and neutral Au 53% more weakly, though measurements average over sites. A weaker check of sites, mostly against images of nitride alloys, passed with 9 of 10: in eight cases in GaN, AlN and diamond (four from one experiment) r²SCAN puts the solute on the observed side of the core, as its size alone would, and in GaN it picks the dislocation that gathers more Al, but not the one that gathers more Mg. Binding energies in other hosts, and the charge levels, are unchecked. In 15 repeats, a cell with 1.8 times the atoms changed r²SCAN's binding by 0.025 eV (3%) on average, and by up to 0.08 eV (20%) for a charged dopant in GaAs. In 5, a longer line changed it by 0.016 eV (1%) on average. In 29 random cases, two searches from different seeds, one twice as wide and neither with exchanges of atoms, gave main values within 0.05 eV in 25. For a vacancy and an interstitial in SiC they differed by 0.6 and 0.7 eV (19 and 66%). In 6 cases the energy at some charge differed by over 0.1 eV, so the other charges and the levels are less sure. On 67 bindings in 14 semiconductors, r²SCAN in VASP differed by 0.024 eV (2%) on average, and at most by 0.18 eV (43%), for Cu in InP. That leaves out five in which VASP ended in another spin state, and those in which it gave no value. In 58 tests of r²SCAN, PBEsol and RPBE on small cells, these settings gave forces within 0.5% of those at 600 eV with the default cores.", "charge": {"at_the_core": 0, "in_the_perfect_crystal": 0}, "binding_energy_eV": {"r²SCAN": 3.01, "HSE06": 2.97, "dielectric-dependent r²SCAN hybrid": 3.2}, "by_charge": {"+2": {"r²SCAN at the core": "not calculated", "r²SCAN in the perfect crystal": "leaves holes in a band"}, "+1": {"r²SCAN at the core": "3 N at 1.44–1.60 Å, 1.0 μB, but not stable while the clean core is neutral, so the core itself may hold these carriers", "r²SCAN in the perfect crystal": "3 N at 1.53 Å, 1.0 μB"}, "0": {"r²SCAN at the core": "3 N at 1.44–1.60 Å, 0.0 μB", "r²SCAN in the perfect crystal": "4 N at 1.66–1.68 Å, 0.0 μB", "binding_eV": {"r²SCAN": 3.01, "HSE06": 2.97}}, "−1": {"r²SCAN at the core": "not calculated", "r²SCAN in the perfect crystal": "3 N at 1.60 Å, 1.0 μB, and metastable, as freeing carriers to a band gains 0.44 eV"}, "−2": {"r²SCAN at the core": "not calculated", "r²SCAN in the perfect crystal": "3 N at 1.67–1.68 Å, 0.0 μB, and metastable, as freeing carriers to a band gains 0.49 eV"}}, "charge_levels": {"about": "Transitions between the charges that count, in eV above the perfect crystal's valence edge, so with no shallow, hydrogen-like ones. HSE06 has only the charges that r²SCAN makes stable, or nearly so, in or near its gap, at the core or in the crystal. The core's are given only within the window in which the clean core stays neutral, as judged by the clean array's bands and by opening or forming a bond to trap two carriers, with like trials of one. Here it's narrowed by a deeper trap, which separate runs found by relaxing a guest's charged form without the guest.", "r²SCAN": {"crystal's_gap": 4.91, "in_the_perfect_crystal": {"+1/0": 0.04}, "window": [0.9, 3.23], "at_the_core": "none found", "binding_eV_with_the_Fermi_level_at_the_window's_ends": [3.01, 3.01]}, "HSE06": {"crystal's_gap": 5.59, "in_the_perfect_crystal": {"+1/0": 0.51}, "window": [1.35, 3.78], "at_the_core": "none found", "binding_eV_with_the_Fermi_level_at_the_window's_ends": [2.97, 2.97]}}, "by_place": {"about": "r²SCAN's binding at each unlike place that it relaxed, with the charge 0 there and in the perfect crystal.", "columns": ["x from the core's middle (Å)", "y", "the clean site's volume (% over the crystal's)", "nearest atoms", "binding (eV)"], "rows": [[-0.1, 4.7, 6.3, "3 N at 1.44–1.60 Å", 3.01], [2.2, -0.6, 1.5, "3 N at 1.44–1.51 Å"], [2.3, -2.7, 12.3, "3 N at 1.48–1.55 Å", 2.06], [1.0, 5.4, -8.5, "3 N at 1.41–1.53 Å", 2.05], [0.4, -4.2, 15.1, "3 N at 1.47–1.61 Å", 1.08], [7.7, -8.5, -0.1, "4 N at 1.65–1.69 Å", 0.01, "between the dislocations"]]}, "structures_in_r²SCAN": {"about": "Of the main states. Atoms are given in Å from the guest, with z along the line, and at the core y normal to {1-100}. The crystal's nearest neighbours are 1.89 Å apart. A Löwdin charge depends on its basis, and suits only a comparison of the two places.", "clean_core": {"period_ang": 4.98, "in_4.98_ang_of_line": {"rings_of_3_4_5_or_7_atoms": {"4": 2}, "atoms_without_their_four_usual_neighbours": {"Al bonded to 3 N": 2, "N bonded to 3 Al": 2}}, "shortest_and_longest_bonds_ang": {"Al–N": [1.78, 2.21]}, "least_and_greatest_bond_angle_deg": [82, 145]}, "at_the_core": {"ang_from_the_core's_middle": 4.7, "side": "the extra half-plane's (compressed)", "clean_site's_Voronoi_volume_percent_over_the_crystal's": 6.3, "clean_site's_neighbours": {"N": 3}, "electron's_potential_energy_at_the_clean_site_over_the_far_atoms'_eV": -0.55, "nearest_atoms": "3 N at 1.44–1.60 Å", "ang_off_its_site": 0.44, "host_atoms_that_moved_over_0.3_bonds": 0, "Lowdin_charge_e": 0.38, "moment_added_to_the_cell_muB": 0.0, "atoms": ["B 0.00 0.00 0.00", "N 0.02 -0.44 1.37", "N -1.32 0.38 -0.46", "N 1.23 0.36 -0.96", "Al 1.57 0.32 1.90", "Al -1.40 2.16 0.09", "Al -1.27 0.31 -2.31", "Al 1.58 2.14 -0.38", "Al -2.75 -0.54 0.59", "Al -1.28 0.34 2.61", "N 1.59 2.13 1.48", "Al 2.88 -0.58 -0.84", "N 0.04 3.04 -0.77", "Al -0.77 -2.87 1.07", "N 2.99 -0.52 1.00", "N -1.44 2.09 1.97", "N 1.07 -3.01 0.48", "Al 1.49 0.28 -2.92", "N -0.01 -0.63 -3.30", "N -2.45 -2.33 0.33"]}, "in_the_perfect_crystal": {"nearest_atoms": "4 N at 1.66–1.68 Å", "ang_off_its_site": 0.03, "host_atoms_that_moved_over_0.3_bonds": 0, "Lowdin_charge_e": 0.41, "moment_added_to_the_cell_muB": 0.0, "relaxation_volume_from_the_cell's_pressure_ang3": -10.1, "atoms": ["B 0.00 0.00 0.00", "N 0.00 0.00 1.66", "N 1.37 -0.79 -0.55", "N -1.37 -0.79 -0.55", "N 0.00 1.58 -0.55", "Al -1.53 -0.88 2.40", "Al 1.53 -0.88 2.40", "Al 0.00 1.77 2.40", "Al 0.00 1.74 -2.48", "Al 1.51 -0.87 -2.48", "Al -1.51 -0.87 -2.48", "Al -1.51 -2.64 -0.03", "Al 1.51 -2.64 -0.03", "Al -3.04 0.02 -0.03", "Al -1.54 2.63 -0.03", "Al 3.04 0.02 -0.03", "Al 1.54 2.63 -0.03", "N 0.00 0.00 -3.15"]}}, "run_times": ["r²SCAN relaxation of the host alone in the dipole's cell, with a search for lower electronic states, in our DFT code (672 atoms): 486 s on 16 vCPUs (AMD EPYC).", "a search of a defect's sites and shapes, with the learned potential PET-MAD, 2 runs (672 atoms): 140 to 433 s each on 16 vCPUs (AMD EPYC, Intel Xeon).", "r²SCAN relaxation of the defect in the dipole's cell, with a search for lower electronic states, in our DFT code, 8 runs (672 atoms): 23 to 54 s each on one H100.", "relaxations with a learned potential, and not DFT, 9 runs (672 atoms): 6 to 29 s each on one shared H100.", "r²SCAN relaxation of the host after the guest has left, in the dipole's cell, with a search for lower electronic states, in our DFT code, 4 runs (672 atoms): 23 to 27 s each on one H100.", "HSE06 single point of the defect in the dipole's cell, with a search for lower electronic states, in our DFT code, 2 runs (672 atoms): 39 to 45 s each on one H100.", "HSE06 single point of the host alone in the dipole's cell, with a search for lower electronic states, in our DFT code (672 atoms): 36 s on one H200.", "r²SCAN relaxation of carriers that the clean core traps, in the dipole's cell, with a search for lower electronic states, in our DFT code, 10 runs (672 atoms): 602 to 3,922 s each on 16 vCPUs (AMD EPYC, Intel Xeon).", "HSE06 single point of carriers that the clean core traps, in the dipole's cell, with a search for lower electronic states, in our DFT code, 2 runs (672 atoms): 37 to 50 s each on one H200.", "r²SCAN relaxation of the host after the guest has left, in the dipole's cell, with a search for lower electronic states, in our DFT code (672 atoms): 1,086 s on 16 vCPUs (Intel Xeon).", "HSE06 single point of carriers that the clean core traps, in the dipole's cell, with a search for lower electronic states, in our DFT code, 4 runs (672 atoms): 1,436 to 2,015 s each on 32 vCPUs (Intel Xeon).", "dielectric-dependent r²SCAN hybrid single point of the defect in the dipole's cell, with a search for lower electronic states, in our DFT code (672 atoms): 52 s on one H100.", "dielectric-dependent r²SCAN hybrid single point of the host alone in the dipole's cell, with a search for lower electronic states, in our DFT code (672 atoms): 53 s on one H200.", "r²SCAN relaxation of the host alone in the perfect supercell, with a search for lower electronic states, in our DFT code (672 atoms): 371 s on 16 vCPUs (AMD EPYC).", "r²SCAN relaxation of the defect in the perfect supercell, with a search for lower electronic states, in our DFT code, 14 runs (672 atoms): 21 to 100 s each on one H100.", "HSE06 single point of the defect in the perfect supercell, with a search for lower electronic states, in our DFT code, 3 runs (672 atoms): 39 to 44 s each on one H100.", "HSE06 single point of the host alone in the perfect supercell, with a search for lower electronic states, in our DFT code (672 atoms): 45 s on one H200.", "dielectric-dependent r²SCAN hybrid single point of the defect in the perfect supercell, with a search for lower electronic states, in our DFT code (672 atoms): 52 s on one H100.", "dielectric-dependent r²SCAN hybrid single point of the host alone in the perfect supercell, with a search for lower electronic states, in our DFT code (672 atoms): 54 s on one H200."]}